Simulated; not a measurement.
{"formula": "CeU2O6", "space_group": "P-3m1", "property": "magnetic ordering temperature, exchange couplings and magnons", "method": {"name": "r²SCAN linear response, with a classical Monte Carlo", "program": "The DFT code and UppASD 6.0.2", "known_error": "Our tests had too few crystals with such spins to give its error, but a weak ferromagnet's temperature can be over ten times too high."}, "notes": ["These values belong to the calculated collinear order, which may well not be the real one, and another order would have others.", "Because of the f moments of Ce and U, none of the figures below is given as a value.", "The spins are turned slightly, with all the electrons free to relax, and the energy is mapped on E = −Σ J e·e over pairs of unit vectors, so a positive J favours parallel spins.", "The response is on a k-mesh of 720 points, with 102 empty bands and a smearing of 0.1 eV.", "The response leaves out the U with which the crystal was relaxed.", "The Curie–Weiss temperature is much rougher than an ordering temperature, and can have the wrong sign where couplings compete.", "The remaining notes are on the crystal's structure and ground state.", "The ground state's moments on uranium are the spins alone, without the orbital moments that spin–orbit coupling brings. The real moments on uranium, and their order, may be quite different, or they may vanish.", "r²SCAN+U can choose the wrong magnetic order, or give one to a crystal that really has none."], "caution": "Some of these results are doubtful; see the notes after them.", "values": {"curie_temperature_K": null}, "structure": {"cell": {"a": 3.887, "c": 9.373}, "sites": [["Ce", "1a", 0, 0, 0], ["U", "2d", "1/3", "2/3", 0.3336], ["O", "2c", 0, 0, 0.2623], ["O", "2d", "1/3", "2/3", 0.0951], ["O", "2d", "1/3", "2/3", 0.5803]], "relaxed_in": "r²SCAN+U (U = 1 eV on Ce and 1 eV on uranium)", "starting_structure": "a calculated one from the Alexandria database"}, "ground_state": {"method": "r²SCAN+U", "program": "dft", "energy_above_hull_meV_per_atom": 11, "magnetic_order": "ferromagnetic"}, "notes_on_the_results": {"notes": ["An oxide or a halide without a gap is often a false metal, whose couplings can be far from the real crystal's.", "In this calculation it is a metal. Its spins are Ce 0.62 and U 1.69 μB, with what they induce around them. Spin–orbit coupling is left out, and the functional describes the f moments of Ce and U badly, so what follows may be far from the truth.", "The chief couplings in meV, each with the first atom's number of such neighbours: U–U +6.6 (1 at 3.84 Å), +3.9 (2 at 3.84 Å), +9.6 (4 at 3.89 Å), +2.8 (2 at 3.89 Å); Ce–U +3.0 to +4.0 (6 at 3.85 Å), +0.8 (2 at 5.47 Å), 0.0 (4 at 5.47 Å); Ce–Ce +0.38 (4 at 3.89 Å), +0.22 (2 at 3.89 Å).", "All of one atom's couplings add up to: Ce +24.7, U +70.0 meV. The model fades them out between 7 and 14 Å, and each sum is of the faded ones, though the chief couplings are given whole. Pairs that the crystal's symmetry relates have different couplings in this order, which no Heisenberg model on a rigid lattice would give. One cause may be that the order strains the cell, so that the pairs' lengths differ from those listed by up to 0.02 Å. The couplings are therefore averaged for all but the magnons, and then add up to: Ce +24.7, U +70.0 meV.", "In the model this order is stable against every small turn, so no spiral, canting or other order lies lower.", "In a classical Monte Carlo (UppASD) it orders at 180 K, against 243 K in mean field. Pairs with the small moments of Ce carry 29% of the couplings. Such moments change their size as they turn, which the model leaves out, so the temperatures are rough. The Curie–Weiss temperature is +243 K.", "Magnons, by UppASD's linear spin-wave theory without anisotropy: their band is 124 meV wide, and the stiffness D of ħω = Dq² is 209 meV Å², the geometric mean of three principal values that run from 170 to 250. That is an exchange stiffness A of 2.7 pJ/m. The higher magnons would be broadened by the electrons' spin flips.", "The remaining notes are on the crystal's structure and ground state.", "An order of the f orbitals strains the crystal by up to 0.4% and shifts atoms by up to 0.02 Å, which is averaged out in the structure that is given.", "The crystal comes out as a metal with its U, which suits insulators: a U favours moments, and an order of charges or orbitals that would open a gap can be missed."]}, "run_times": {"this_property": ["r²SCAN single point (9 atoms, 120 k-points, spin-polarised, light settings): 92 s on 4 vCPUs (Intel Xeon).", "r²SCAN single point with exchange couplings (9 atoms, 720 k-points, spin-polarised): 59 min on 16 vCPUs (Intel Xeon).", "UppASD, classical Heisenberg Monte Carlo temperature scan with the model's ground state and spin waves (3 spins and 460 couplings per cell, supercells of some thousands of spins): 16 s on 16 vCPUs (Intel Xeon).", "Together these used 16 vCPU-hours."]}}